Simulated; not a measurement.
{"formula": "Sr2Pd4Sb3P", "space_group": "P-4m2", "property": "band gap", "method": {"name": "HSE06, without phonons or spin–orbit coupling, but for the values that name the coupling", "program": "dft", "known_error": "In our tests HSE06 closed several narrow gaps, of up to 0.3 eV, and an optical one of 0.75 eV. A zero can also be false where the real crystal has a lower symmetry."}, "structure": {"cell": {"a": 4.606, "c": 10.495}, "sites": [["Sr", "2g", 0, 0.5, 0.2549], ["Pd", "1a", 0, 0, 0], ["Pd", "1b", 0.5, 0.5, 0], ["Pd", "2g", 0, 0.5, 0.6145], ["Sb", "1c", 0.5, 0.5, 0.5], ["Sb", "2g", 0, 0.5, 0.8677], ["P", "1d", 0, 0, 0.5]], "relaxed_in": "r²SCAN", "starting_structure": "a calculated one from the Alexandria database"}, "values": {"band_gap_eV": 0.0, "band_gap_with_spin_orbit_eV": 0.0}, "ground_state": {"method": "r²SCAN", "program": "dft", "energy_above_hull_meV_per_atom": 48, "band_gap_eV": 0.0, "band_gap_with_spin_orbit_eV": 0.0, "magnetic_order": "none"}, "notes_on_the_results": {"notes": ["When HSE06 is made self-consistent with spin–orbit coupling, there is still no gap."]}, "run_times": {"this_property": ["HSE06 single point with band energies (10 atoms, 64 k-points, bands at 4 k-points): 28 s on 16 vCPUs (AMD EPYC).", "r²SCAN+SOC single point with band energies (10 atoms, 128 k-points, with a search for the band edges over many further k-points): 38 s on 16 vCPUs (AMD EPYC).", "HSE06+SOC single point with band energies (10 atoms, 64 k-points, bands at 2 k-points): 3.1 min on 32 vCPUs (AMD EPYC).", "Together these used 1.9 vCPU-hours."]}}